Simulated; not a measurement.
{"formula": "CaSc4In5", "space_group": "P4/mmm", "property": "optical response and colour of a metal", "method": {"name": "r²SCAN", "program": "dft", "known_error": "In our tests on 21 metals, its reflectance near 633 nm missed the measured one by 4 percentage points in the median, but by 19 to 28 in copper, TiN and AuAl₂, and in an earlier test by 38 in VN."}, "notes": ["The spectrum is that of independent particles, without local fields or spin–orbit coupling. The free electrons' damping isn't calculated, but taken as 0.1 eV. The transitions between bands are smeared by 0.1 eV, and their lifetimes, which would smooth peaks and dips, are left out.", "A reflectance is a flat surface's at normal incidence, and the colour is that of its mirror reflection in daylight. They and ε are means over polarisations. The film is free-standing and has that mean ε, and the sunlight is AM1.5G. The sphere is far smaller than the wavelength, and a value for a range is a mean over photon energy.", "These are the figures of the magnetic order that is given, and can change much with that order. The plasma energy and colour can be far off if the moments are false.", "The lowest plasmon is taken as the first energy at which ε₁ rises through zero with an ε₂ under 2, or under 5 if that zero is sharp. The strongest peak of energy loss can lie far higher. Over 8 eV ε₁ often grazes zero, so the plasmon can be many eV wide, and another zero could have counted. Its energy hasn't been tested against measurement."], "caution": "The crystal's structure or ground state is in some doubt; see the notes after the results.", "values": {"unscreened_plasma_energy_of_free_electrons_eV": 3.14, "least_unscreened_plasma_energy_over_polarisations_eV": 2.32, "polarisation_of_plasmon_and_onset": "across c", "lowest_plasmon_eV": 12.37, "interband_onset_eV": null, "reflectance_percent": {"450 nm": 55, "550 nm": 55, "633 nm": 57, "650 nm": 57}, "permittivity_at_633_nm": {"ε1": -2.2, "ε2": 21}, "interband_ε2": {"0.5 eV": 42, "0.75 eV": 33, "1 eV": 36, "1.25 eV": 37, "1.5 eV": 28, "2 eV": 20, "3 eV": 12, "5 eV": 9.7}, "plasmonic_quality_−ε1/ε2_at_633_nm": 0.1, "colour_CIELAB": {"L*": 79, "a*": 0, "b*": 1, "C*": 1}, "sunlight_absorbed_by_an_opaque_piece_percent": 42, "daylight_through_a_10_nm_film_percent": 23, "width_of_hyperbolic_range_eV": 0.0, "absorption_of_a_small_sphere_in_water_um2_per_um3": {"400 to 700 nm": 16, "700 to 1350 nm": 4.6}, "mean_interband_ε2_from_800_to_2500_nm": 35}, "structure": {"cell": {"a": 3.592, "c": 18.159}, "sites": [["Ca", "1a", 0, 0, 0], ["Sc", "2g", 0, 0, 0.2121], ["Sc", "2g", 0, 0, 0.4044], ["In", "1d", 0.5, 0.5, 0.5], ["In", "2h", 0.5, 0.5, 0.1163], ["In", "2h", 0.5, 0.5, 0.3088]], "relaxed_in": "r²SCAN", "starting_structure": "a calculated one from the Alexandria database"}, "ground_state": {"method": "r²SCAN", "program": "dft", "energy_above_hull_meV_per_atom": 45, "magnetic_order": "ferromagnetic", "kind_of_order_is_decided_in_this_method": false}, "notes_on_the_results": {"notes": ["The free electrons' plasma energy is 3.14 eV (3.5 across c and 2.3 along c). The plasmon is given for light polarised across c, where the crystal conducts best. That polarisation's ε₁ first rises through zero at 0.54 eV, but with an ε₂ of 28 that is too damped to count as a plasmon. The lowest zero that is sharp, or has little loss, is the plasmon at 12.37 eV.", "Up to 8 eV, the mean ε₂ of the transitions between bands has local peaks of 39 at 1.2 eV and 9.7 at 5.0 eV. For light polarised across c, the ε₂ of the transitions between bands is already over 1 at 0.3 eV, the lowest energy that is looked at, so no onset is given. A clear window, in which it stays under 1 just above the plasmon, is looked for only where the plasmon lies under 5 eV.", "At 633 nm, depending on the polarisation, it reflects 58% across c and 54% along c, a contrast of 4 points.", "The absorption of a small sphere of it in water has no strong, clear peak between 0.5 and 5 eV, but rises to 54 μm² per μm³ by 5 eV. The sphere's plasmon needs ε₁ near −3.5 and a small ε₂.", "From 0.54 eV to 0.84 eV, ε₁ is negative for one polarisation and positive for another, and that is the widest of several such stretches. But to count as hyperbolic it has to be larger in size than ε₂ in both, and no such range is 0.05 eV wide. Within that stretch it comes nearest at 0.72 eV, where ε is 11 + 31i across c and −7.9 + 49i along c.", "The remaining notes are on the crystal's structure and ground state.", "The magnetic order is undecided, since the lowest states are too close to rank with confidence. DFT often gives a metal weak moments that the real one lacks, so this one's may not be real."]}, "run_times": {"this_property": ["r²SCAN single point with independent-particle optics (10 atoms, 392 k-points, 154 bands, k·p interpolation between the k-points, spin-polarised): 89 s on 16 vCPUs (AMD EPYC)."]}}